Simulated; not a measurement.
{"formula": "In5Br4Cl", "space_group": "R-3m", "property": "electric field gradients and quadrupole couplings", "method": {"name": "r²SCAN+rVV10", "program": "dft", "known_error": "In our tests on 74 crystals, 83 quadrupole couplings of various elements lay typically 10% from the measured ones, and within 25% four times in five, though small ones can be far off."}, "notes": ["The gradients are for atoms at rest. Vzz is the tensor's principal value of largest size. A coupling is the size of eQVzz/h, for the isotope's tabulated quadrupole moment Q (Stone, IAEA, INDC(NDS)-0833, 2021). A site's number counts its element's sites in the structure's order.", "Spin–orbit coupling is left out, which can move the gradients at and beside In. In our tests it moved some heavy elements' by next to nothing, and Bi's in Bi₂Se₃ by over half.", "The remaining notes are on the crystal's structure and ground state.", "The gap of a halide in r²SCAN+rVV10 is typically 25 to 35% too narrow, by our tests."], "structure": {"cell": {"a": 4.644, "c": 55.133}, "sites": [["In", "3a", 0, 0, 0], ["In", "6c", 0, 0, 0.1969], ["In", "6c", 0, 0, 0.4016], ["Br", "6c", 0, 0, 0.1024], ["Br", "6c", 0, 0, 0.2992], ["Cl", "3b", 0, 0, 0.5]], "relaxed_in": "r²SCAN+rVV10", "starting_structure": "a calculated one from the Alexandria database"}, "values": {"sites": {"In1": {"Vzz_1e21_V_per_m2": 0.083, "asymmetry": 0.0, "isotope": "115In", "quadrupole_coupling_size_MHz": 1.55, "highest_NQR_line_MHz": 0.259}, "In2": {"Vzz_1e21_V_per_m2": 0.63, "asymmetry": 0.0, "isotope": "115In", "quadrupole_coupling_size_MHz": 11.7, "highest_NQR_line_MHz": 1.95}, "In3": {"Vzz_1e21_V_per_m2": 0.083, "asymmetry": 0.0, "isotope": "115In", "quadrupole_coupling_size_MHz": 1.55, "highest_NQR_line_MHz": 0.258}, "Br1": {"Vzz_1e21_V_per_m2": -0.152, "asymmetry": 0.0, "isotope": "79Br", "quadrupole_coupling_size_MHz": 1.14, "highest_NQR_line_MHz": 0.568}, "Br2": {"Vzz_1e21_V_per_m2": -0.113, "asymmetry": 0.0, "isotope": "79Br", "quadrupole_coupling_size_MHz": 0.84, "highest_NQR_line_MHz": 0.42}, "Cl": {"Vzz_1e21_V_per_m2": -0.86, "asymmetry": 0.0, "Vzz_axis": "along c", "isotope": "35Cl", "quadrupole_coupling_size_MHz": 1.7, "highest_NQR_line_MHz": 0.849}}}, "ground_state": {"method": "r²SCAN+rVV10", "program": "dft", "energy_above_hull_meV_per_atom": 80, "magnetic_order": "none"}, "notes_on_the_results": {"notes": ["By Löwdin's projections, Cl's p orbital along the axis of Vzz holds 1.82 electrons, and the two across it 1.80 each on average. These counts move charge from anions to cations, so they compare only between sites with like neighbours, and to about 0.03 electron. In our tests an imbalance of under 0.2 electron followed the gradient poorly."]}, "run_times": {"this_property": ["r²SCAN+rVV10 single point with electric field gradients (10 atoms, 128 k-points): 22 s on 4 vCPUs (Intel Xeon).", "r²SCAN+rVV10 single point (10 atoms, 128 k-points): 24 s on 4 vCPUs (Intel Xeon).", "Together these used 3.1 vCPU-minutes."]}}